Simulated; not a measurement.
{"formula": "Ca2Pd2Sn", "space_group": "Fdd2", "property": "electric field gradients and quadrupole couplings", "method": {"name": "r²SCAN", "program": "our DFT code", "known_error": "In our tests on 74 crystals, 83 quadrupole couplings of various elements lay typically 10% from the measured ones, and within 25% four times in five, though small ones can be far off."}, "notes": ["The gradients are for atoms at rest. Vzz is the tensor's principal value of largest size. A coupling is the size of eQVzz/h, for the isotope's tabulated quadrupole moment Q (Stone, IAEA, INDC(NDS)-0833, 2021).", "Spin–orbit coupling is left out, which can move the gradients at and beside Sn. In our tests it moved some heavy elements' by next to nothing, and Bi's in Bi₂Se₃ by over half.", "The gradient at Pd is what is left of large parts that cancel. In our repeats of gradients over 0.3 × 10²¹ V/m² that passed our other checks, our DFT code's and VASP's sizes differed by over a quarter at 3 of 36 sites of Pd and 12 of 55 of Pt."], "caution": "Some of these results are doubtful; see the notes after them.", "structure": {"cell": {"a": 10.145, "b": 16.155, "c": 5.66}, "sites": [["Ca", "16b", 0.0812, 0.2017, 0], ["Pd", "16b", 0.0825, 0.1248, 0.5104], ["Sn", "8a", 0, 0, 0.2397]], "relaxed_in": "r²SCAN", "starting_structure": "a guess, made by putting other elements into another crystal's structure, and relaxing or resizing it with learned potentials"}, "values": {"sites": {"Ca": {"Vzz_1e21_V_per_m2": -2.13, "asymmetry": 0.46, "Vzz_axis": "at 39° to its shortest bond (to Pd)", "isotope": "43Ca", "quadrupole_coupling_size_MHz": 2.1, "highest_NQR_line_MHz": 0.44}, "Pd": {"Vzz_1e21_V_per_m2": -11.5, "asymmetry": 0.75, "isotope": "105Pd", "quadrupole_coupling_size_MHz": 184, "highest_NQR_line_MHz": 50.8}, "Sn": {"Vzz_1e21_V_per_m2": 2.73, "asymmetry": 0.85}}}, "ground_state": {"method": "r²SCAN", "program": "our DFT code", "energy_above_hull_meV_per_atom": 0, "magnetic_order": "none"}, "notes_on_the_results": {"notes": ["At Pd and Sn, a coarser mesh of k-points may change the gradient by up to a quarter, or by 0.04 × 10²¹ V/m² where it is small.", "Where the asymmetry is near 1, Vzz's sign and axis say little."]}, "run_times": {"this_property": ["Our DFT code, r²SCAN single point with electric field gradients, 2 runs (10 atoms): 23 s (768 k-points) and 45 s (2,025 k-points) on 16 vCPUs (AMD EPYC)."]}}